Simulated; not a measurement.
{"formula": "Ti8Ta2Nb", "space_group": "C2/m", "property": "Bader charges", "method": {"name": "r²SCAN, with Bader's analysis of the density", "program": "our DFT code", "known_error": "In our tests on over 100 crystals, our DFT code's and VASP's mean charges of an element differed by 0.01 e in the median, and by about 0.3 e at most, in perchlorates, where our DFT code's match a calculation with all the electrons."}, "notes": ["Sites are numbered by element in the order of the structure's list, and are given only where an element's atoms differ by 0.05 e or more.", "A Bader charge is not an oxidation state: in a salt it's usually smaller, and in an alloy it also counts how the atoms share the space.", "Our own script averages the atoms' charges, and gives any maximum of the density on a bond between two like atoms of a non-metal or metalloid to those atoms.", "Electrons between the atoms, as in an electride, count as an atom's unless the density has a maximum there.", "The values leave out spin–orbit coupling.", "The remaining notes are on the crystal's structure and ground state.", "r²SCAN can give a metal moments that are too large, or that the real one lacks, and can choose the wrong order."], "structure": {"cell": {"a": 14.134, "b": 4.651, "c": 6.878, "beta": 121.15}, "sites": [["Ti", "4i", 0.0983, 0, 0.7412], ["Ti", "4i", 0.1748, 0, 0.4472], ["Ti", "4i", 0.3521, 0, 0.8926], ["Ti", "4i", 0.4699, 0, 0.6664], ["Ta", "4i", 0.2832, 0, 0.2099], ["Nb", "2a", 0, 0, 0]], "relaxed_in": "r²SCAN", "starting_structure": "a calculated one from the Alexandria database"}, "values": {"mean_charges_e": {"Ti": 0.6, "Ta": -1.68, "Nb": -1.45}, "charges_of_unlike_sites_e": {"Ti1": 0.6, "Ti2": 0.6, "Ti3": 0.68, "Ti4": 0.53}, "mean_basin_volumes_Å3": {"Ti": 14.0, "Ta": 27.6, "Nb": 26.5}}, "ground_state": {"method": "r²SCAN", "program": "our DFT code", "energy_above_hull_meV_per_atom": 92, "magnetic_order": "ferrimagnetic"}, "run_times": {"this_property": ["Our DFT code, r²SCAN single point with Bader charges (11 atoms, 480 k-points, spin-polarised): 82 s on 16 vCPUs (AMD EPYC)."]}}